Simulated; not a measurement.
{"formula": "BaBiPtO6", "space_group": "P312", "property": "a calculation that gave no result", "of": {"calculation": "the phonons' Boltzmann equation", "settings": {"functional": "r2SCAN", "temperature": 300, "grain": 100}}, "method": {"name": "the phonons' Boltzmann equation, for the crystal as relaxed in r²SCAN", "program": "dft"}, "notes": ["The remaining notes are on the crystal's structure and ground state.", "Without a U, r²SCAN can turn an insulating oxide or halide with moments into a metal.", "The magnetic orders were compared without spin–orbit coupling, which is strong on Pt, and can change which is lowest.", "r²SCAN can give a metal moments that are too large, or that the real one lacks, and can choose the wrong order."], "caution": "The crystal's structure or ground state is in some doubt; see the notes after the results.", "structure": {"cell": {"a": 5.445, "c": 5.769}, "sites": [["Ba", "1a", 0, 0, 0], ["Bi", "1d", "1/3", "2/3", 0.5], ["Pt", "1f", "2/3", "1/3", 0.5], ["O", "6l", 0.383, 0.0227, 0.694]], "relaxed_in": "r²SCAN", "starting_structure": "a calculated one from the Alexandria database"}, "ground_state": {"method": "r²SCAN", "program": "dft", "energy_above_hull_meV_per_atom": 42, "magnetic_order": "ferromagnetic"}, "notes_on_the_results": {"notes": ["The conductivity isn't settled, since in 1 of the first 2 pairs of displaced supercells the electrons settled with other magnetic moments than the crystal's at rest. The supercells have other k-points and another smearing than the ground state, which can change a metal's moments too.", "The remaining notes are on the crystal's structure and ground state.", "The Pt ions lie on a symmetry axis and, by a rough count from the net moment, may have their d level partly filled. Uniform strains that split it led to no clearly lower state, but no run started from a Jahn–Teller distortion that alternates from ion to ion. So r²SCAN could have missed a gap that needs such a distortion, or an order of the orbitals or charges."]}, "run_times": {"this_calculation": ["Drawing of randomly displaced supercells: 2 s on 4 vCPUs (AMD EPYC).", "r²SCAN single point, 4 runs (spin-polarised): from 25 s (27 atoms, 50 k-points) to 32 s (45 atoms, 25 k-points) on 16 vCPUs (AMD EPYC), summing to 1.9 min.", "Together these used 31 vCPU-minutes."]}}